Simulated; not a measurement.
{"formula": "KBiO2", "space_group": "C2/c", "property": "large polarons", "method": {"name": "r²SCAN, by Fröhlich's model and Feynman's solution of it, from the band masses, the Born charges and the vibrations at Γ", "program": "dft", "known_error": "In our tests on six simple semiconductors and halides, the electrons' coupling lay within 20% of the value that follows from measurements in five (listed by Devreese, arXiv:cond-mat/0004497) and was half of it in CuCl (whose measured phonon we took from memory), and holes, edges of d or f bands and compounds of Pb, Bi or Po weren't tested."}, "notes": ["Spin–orbit coupling is left out. Where an edge is made of the levels of Bi, other than s levels, it can change that carrier's mass severalfold, and the other values change with the mass.", "Masses are in electron masses, at the polar phonons' energy from each band edge, and α is the Fröhlich coupling. The model leaves out short-range forces, which can trap a carrier whatever its α.", "Here k is in the reciprocal vectors of the cell that is given."], "caution": "The crystal's structure or ground state is in some doubt; see the notes after the results.", "structure": {"cell": {"a": 7.855, "b": 7.963, "c": 6.602, "beta": 132.21}, "sites": [["K", "4e", 0, 0.1195, 0.25], ["Bi", "4e", 0, 0.6449, 0.25], ["O", "8f", 0.2167, 0.1854, 0.7768]], "relaxed_in": "r²SCAN", "starting_structure": "a measured one from the Crystallography Open Database"}, "values": {"electron_frohlich_coupling": 2.24, "electron_polaron_binding_meV": 113, "electron_polaron_mass_m_e": 0.99, "hole_frohlich_coupling": 3.34, "hole_polaron_binding_meV": 166, "hole_polaron_mass_m_e": 3.1, "mean_longitudinal_polar_phonon_meV": 48}, "ground_state": {"method": "r²SCAN", "program": "dft", "energy_above_hull_meV_per_atom": 0, "magnetic_order": "none"}, "notes_on_the_results": {"notes": ["ε∞ is 3.94 and ε₀ is 12.4, and 1/ε∞ − 1/ε₀, as a mean over directions, is 0.161. The longitudinal polar modes that screen most lie between 22 and 72 meV. One mean stands for them only roughly.", "Electrons, at the zone-boundary point k = (0, 1, 0): the conductivity mass is 0.61, and α uses ⟨√m⟩² = 0.65. Summed over the polar modes, α is 2.24, and with a mean phonon of 49 meV the length √(ħ/2mω) is 10.9 Å. The polaron is bound by 113 meV, and its mass is 0.99. By direction and band, the masses run from about 0.44 to 1.4 or more, so one mass stands for them only roughly.", "Holes, at the zone-boundary point k = (0, 1, 0): the conductivity mass is 1.2, and α uses ⟨√m⟩² = 1.4. Summed over the polar modes, α is 3.34, and with a mean phonon of 48 meV the length √(ħ/2mω) is 7.4 Å. The polaron is bound by 166 meV, and its mass is 3.1. With the band's anisotropy, the coupling is taken to add to the polaron's mass as α = 4.00 would in a round band. By direction and band, the masses run from about 0.61 to 3.9 or more, so one mass stands for them only roughly.", "The remaining notes are on the crystal's structure and ground state.", "Its cell's c ends 11% longer than in the measured structure from which it began, which is beyond the usual error.", "Without spin–orbit coupling, a wide gap in r²SCAN of an oxide of Bi is typically within about 10% of the measured edge of absorption."]}, "run_times": {"this_property": ["r²SCAN DFPT Γ-point phonons, permittivity and Born charges with their ground state (8 atoms, 100 k-points, further k-points of its own for the field's response): 76 s on 4 vCPUs (Intel Xeon Platinum 8259CL).", "r²SCAN single point with band energies (8 atoms, 60 k-points, bands at 105 k-points): 13 s on 4 vCPUs (AMD EPYC).", "Together these used 5.9 vCPU-minutes."]}}